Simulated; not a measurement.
{"formula": "LaP", "space_group": "Fm-3m", "property": "relaxed structure and ground state", "method": {"name": "BLYP", "program": "dft", "in_general": "The crystal is relaxed with density functional theory in a plane-wave PAW code, using BLYP, a GGA functional, with spin. DFT starts from a learned potential's guess (PET-MAD or PET-OMat) where that lies near the starting structure, and from the starting structure too where the guess goes far. A few collinear magnetic orders are tried wherever a moment survives, and the relaxation keeps the starting symmetry unless such an order lowers it. All this is at 0 K, for perfectly ordered crystals, without zero-point energy, spin–orbit coupling, a Hubbard U or long-range dispersion forces."}, "values": {"volume_Å3_per_atom": 29.17, "density_g_per_cm3": 4.84, "formation_energy_eV_per_atom": -1.677, "band_gap_eV": 0.13, "least_direct_gap_eV": 0.35, "magnetic_order": "none"}, "structure": {"cell": {"a": 6.156}, "sites": [["La", "4a", 0, 0, 0], ["P", "4b", 0.5, 0.5, 0.5]], "relaxed_in": "BLYP", "starting_structure": "a measured one from the Crystallography Open Database", "before_relaxation": {"space_group": "Fm-3m", "cell": {"a": 6.025}, "sites": [["La", "4a", 0, 0, 0], ["P", "4b", 0.5, 0.5, 0.5]]}}, "measured": ["Measured at an unlisted temperature: a = 6.025 Å (Meng and Ren, Journal of Solid State Chemistry 95, 346, 1991; COD 1538844). The relaxed volume is 6.7% larger."], "notes_on_the_results": {"notes": ["Relaxed LaP: space group Fm-3m, 2 atoms in the primitive cell, 29.17 Å³ per atom, 4.84 g/cm³", "Neighbours: La has 6 P at 3.08 Å [LaP₆ octahedron]. P has 6 La at 3.08 Å.", "Formation energy: −1.677 eV per atom, from double hcp La (space group P6_3/mmc) and black P (space group Cmce; measured enthalpies usually start from red P or else from white P, which lies higher).", "Magnetism: no moments survive from a start with parallel spins.", "Band gap (BLYP): 0.13 eV, indirect, from Γ to X. The least direct gap is 0.35 eV, at X."]}, "run_times": {"this_calculation": ["BLYP single point, 5 runs (2 atoms): from 1 s (9×9×9 k-mesh) to 2 s (12×12×12 k-mesh) on 4 vCPUs (AMD EPYC), summing to 7 s.", "BLYP relaxation (2 atoms, 12×12×12 k-mesh, 4 steps): 4 s on 4 vCPUs (AMD EPYC).", "BLYP single point with band energies, 3 runs (2 atoms, 7×7×7 k-mesh): from 1 s (bands at 73 k-points) to 1 s (bands at 3 k-points) on 4 vCPUs (AMD EPYC), summing to 3 s.", "Together these used 56 vCPU-seconds."]}}